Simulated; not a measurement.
{"formula": "La6Pt3C", "space_group": "P2_1/c", "property": "Bader charges", "method": {"name": "r²SCAN, with Bader's analysis of the density", "program": "our DFT code", "known_error": "In our tests on over 100 crystals, our DFT code's and VASP's mean charges of an element differed by 0.01 e in the median, and by about 0.3 e at most, in perchlorates, where our DFT code's match a calculation with all the electrons."}, "notes": ["Sites are numbered by element in the order of the structure's list, and are given only where an element's atoms differ by 0.05 e or more.", "A Bader charge is not an oxidation state: in a salt it's usually smaller, and in an alloy it also counts how the atoms share the space.", "Our own script averages the atoms' charges, and gives any maximum of the density on a bond between two like atoms of a non-metal or metalloid to those atoms.", "Electrons between the atoms, as in an electride, count as an atom's unless the density has a maximum there.", "The values leave out spin–orbit coupling."], "values": {"mean_charges_e": {"La": 1.33, "Pt": -1.99, "C": -2.01}, "charges_of_unlike_sites_e": {"Pt1": -1.76, "Pt2": -2.1}, "mean_basin_volumes_Å3": {"La": 25.6, "Pt": 35.9, "C": 19.2}}, "structure": {"cell": {"a": 6.998, "b": 7.586, "c": 12.545, "beta": 122.6}, "sites": [["La", "4e", 0.1301, 0.0514, 0.2657], ["La", "4e", 0.2725, 0.6695, 0.0759], ["La", "4e", 0.4024, 0.1946, 0.0633], ["Pt", "2a", 0, 0, 0], ["Pt", "4e", 0.3063, 0.0984, 0.7624], ["C", "2d", 0.5, 0, 0.5]], "relaxed_in": "r²SCAN", "starting_structure": "a calculated one from the Alexandria database"}, "ground_state": {"method": "r²SCAN", "program": "our DFT code", "energy_above_hull_meV_per_atom": 55, "magnetic_order": "none"}, "run_times": {"this_property": ["Our DFT code, r²SCAN single point with Bader charges (20 atoms, 168 k-points): 65 s on 16 vCPUs (Intel Xeon)."]}}